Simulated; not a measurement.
{"formula": "CsSc(SeO3)2", "space_group": "Pnma", "property": "relaxed structure and ground state", "method": {"name": "AM05", "program": "VASP 6.6.1", "in_general": "The crystal is relaxed with density functional theory in VASP, a plane-wave PAW code, using AM05, a GGA functional, with spin. DFT starts from a learned potential's guess (PET-MAD or PET-OMat) where that lies near the starting structure, and from the starting structure too where the guess goes far. A few collinear magnetic orders are tried wherever a moment survives, and the relaxation keeps the starting symmetry unless such an order lowers it. All this is at 0 K, for perfectly ordered crystals, without zero-point energy, spin–orbit coupling, a Hubbard U or long-range dispersion forces. VASP gives the energies, forces and stresses, and our own optimiser moves the atoms and the cell, with the stress corrected for the finite cutoff."}, "values": {"volume_Å3_per_atom": 18.08, "density_g_per_cm3": 3.97, "band_gap_eV": 4.3, "least_direct_gap_eV": 4.31, "magnetic_order": "none"}, "structure": {"cell": {"a": 18.015, "b": 5.632, "c": 7.127}, "sites": [["Cs", "4c", 0.0985, 0.25, 0.1247], ["Sc", "4c", 0.3698, 0.25, 0.1264], ["Se", "4c", 0.0337, 0.25, 0.6027], ["Se", "4c", 0.2462, 0.25, 0.5494], ["O", "4c", 0.308, 0.25, 0.3677], ["O", "4c", 0.4387, 0.25, 0.879], ["O", "8d", 0.0569, 0.0124, 0.7423], ["O", "8d", 0.1905, 0.0159, 0.4911]], "relaxed_in": "AM05", "starting_structure": "a measured one from the Crystallography Open Database", "before_relaxation": {"space_group": "Pnma", "cell": {"a": 17.48, "b": 5.604, "c": 6.992}, "sites": [["Cs", "4c", 0.1062, 0.25, 0.1306], ["Sc", "4c", 0.3698, 0.25, 0.1471], ["Se", "4c", 0.0311, 0.25, 0.6101], ["Se", "4c", 0.2518, 0.25, 0.5848], ["O", "4c", 0.3151, 0.25, 0.407], ["O", "4c", 0.4344, 0.25, 0.8851], ["O", "8d", 0.0524, 0.0128, 0.7529], ["O", "8d", 0.1965, 0.0184, 0.5241]]}}, "measured": ["Measured at 298 K: a = 17.480 Å, b = 5.604 Å and c = 6.992 Å (Song and Ok, Inorganic Chemistry, 2015; COD 4342921). The relaxed volume is 5.6% larger. In the measured cell, the relaxed fractional coordinates put the farthest atom 0.30 Å from its measured place."], "notes_on_the_results": {"notes": ["Relaxed CsSc(SeO₃)₂: space group Pnma, 40 atoms in the primitive cell, 18.08 Å³ per atom, 3.97 g/cm³", "Neighbours: Cs has 10 O at 3.13 to 3.76 Å and 1 Se at 3.60 Å [3 more Se at 3.90 to 4.01 Å]. Sc has 6 O at 2.05 to 2.16 Å [ScO₆ octahedron, angles 86 to 96°]. Se1 has 3 O at 1.72 Å and 1 Cs at 3.60 Å. Se2 has 3 O at 1.71 Å [SeO₃ trigonal pyramid]. O1 and O2 have 1 Se at 1.71 to 1.72 Å, 1 Sc at 2.05 to 2.16 Å (Se–O–Sc 121 to 172°) and 2 Cs at 3.42 to 3.76 Å. O3 has 1 Se at 1.72 Å, 1 Sc at 2.15 Å (Se–O–Sc 118°) and 2 Cs at 3.13 and 3.30 Å. O4 has 1 Se at 1.71 Å, 1 Sc at 2.09 Å (Se–O–Sc 138°) and 1 Cs at 3.36 Å.", "Elemental O couldn't be calculated in AM05, so there is no formation energy.", "Magnetism: no moments survive from a start with parallel spins.", "Band gap (AM05): 4.30 eV, indirect, from Γ to the zone-boundary point k = (0, 0.5, 0.5). The least direct gap is 4.31 eV, at a point near k = (0, 0, 0.08). Here k is in the reciprocal axes of the conventional cell."]}, "run_times": {"this_calculation": ["The learned potential PET-MAD, first guess at the structure, which DFT may not use (40 atoms): 14 s on 4 vCPUs (AMD EPYC).", "VASP, AM05 single point, 2 runs (40 atoms): 7.0 min (32 k-points) and 50 min (8 k-points, spin-polarised, light settings) on 32 vCPUs (AMD EPYC).", "The learned potential PET-OMat, finite-difference Hessian to precondition DFT's relaxation (40 atoms): 10 s on 4 vCPUs (Intel Xeon).", "VASP, AM05 relaxation (40 atoms, 8 k-points, 7 steps): 31 min on 32 vCPUs (Intel Xeon).", "VASP, AM05 single point with band energies (40 atoms, 12 k-points, bands at 89 k-points): 29 min on 32 vCPUs (AMD EPYC).", "Together these used 62 vCPU-hours."]}}